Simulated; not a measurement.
{"formula": "Ag2GaAl3", "space_group": "P2_1/m", "property": "Bader charges", "method": {"name": "r²SCAN, with Bader's analysis of the density", "program": "our DFT code", "known_error": "In our tests on over 100 crystals, our DFT code's and VASP's mean charges of an element differed by 0.01 e in the median, and by about 0.3 e at most, in perchlorates, where our DFT code's match a calculation with all the electrons."}, "notes": ["Sites are numbered by element in the order of the structure's list, and are given only where an element's atoms differ by 0.05 e or more.", "A Bader charge is not an oxidation state: in a salt it's usually smaller, and in an alloy it also counts how the atoms share the space.", "Our own script averages the atoms' charges, and gives any maximum of the density on a bond between two like atoms of a non-metal or metalloid to those atoms.", "Electrons between the atoms, as in an electride, count as an atom's unless the density has a maximum there."], "structure": {"cell": {"a": 6.416, "b": 4.144, "c": 8.145, "beta": 90.94}, "sites": [["Ag", "2e", 0.0408, 0.25, 0.1184], ["Ag", "2e", 0.7522, 0.25, 0.3711], ["Ga", "2e", 0.5996, 0.25, 0.67], ["Al", "2e", 0.1633, 0.25, 0.4312], ["Al", "2e", 0.2378, 0.25, 0.8379], ["Al", "2e", 0.4547, 0.25, 0.1263]], "relaxed_in": "r²SCAN", "starting_structure": "a calculated one from the Alexandria database"}, "values": {"mean_charges_e": {"Ag": -1.1, "Ga": -0.7, "Al": 0.97}, "charges_of_unlike_sites_e": {"Ag1": -0.81, "Ag2": -1.4, "Al1": 1.23, "Al2": 1.06, "Al3": 0.61}, "mean_basin_volumes_Å3": {"Ag": 23.8, "Ga": 22.0, "Al": 12.9}}, "ground_state": {"method": "r²SCAN", "program": "our DFT code", "energy_above_hull_meV_per_atom": 96, "magnetic_order": "none"}, "run_times": {"this_property": ["Our DFT code, r²SCAN single point with Bader charges (12 atoms, 400 k-points): 18 s on 16 vCPUs (Intel Xeon)."]}}